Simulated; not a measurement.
{"formula": "Ba8IrO2", "space_group": "C2/m", "property": "magnetic moments under pressure", "method": {"name": "r²SCAN+rVV10, from cells of slightly less and more volume with the shape and atoms relaxed, at 0 K", "program": "dft", "known_error": "In our tests of r²SCAN on three strongly magnetic metals, the net moment's fall with pressure was within 12% of the measured one in two of them, but three times too small in YFe₂, and in 29 crystals whose d ln m/d ln V was 1 or more, another meta-GGA found no magnetic order in half, and typically differed by a factor of two in the rest."}, "notes": ["Its molecules, chains or layers are only weakly bound to one another, so the modulus, and any slope per GPa, is rough.", "The values leave out spin–orbit coupling.", "The remaining notes are on the crystal's structure and ground state.", "r²SCAN+rVV10 can give a metal moments that are too large, or that the real one lacks, and can choose the wrong order."], "caution": "Some of these results are doubtful; see the notes after them.", "values": {"log_moment_slope_with_log_volume": -0.91, "hydrostatic_bulk_modulus_GPa": 9.7}, "structure": {"cell": {"a": 14.256, "b": 10.226, "c": 7.285, "beta": 90.82}, "sites": [["Ba", "4i", 0.1667, 0, 0.2915], ["Ba", "4i", 0.3608, 0, 0.7252], ["Ba", "8j", 0.1074, 0.1903, 0.7742], ["Ir", "2a", 0, 0, 0], ["O", "4i", 0.1978, 0, 0.6366]], "relaxed_in": "r²SCAN+rVV10", "starting_structure": "a calculated one from the Alexandria database"}, "ground_state": {"method": "r²SCAN+rVV10", "program": "dft", "energy_above_hull_meV_per_atom": 54, "magnetic_order": "ferromagnetic", "kind_of_order_is_decided_in_this_method": false}, "notes_on_the_results": {"notes": ["With 2% less and more volume (steps of 0.02 in ln V), and the shape and atoms relaxed, in the same magnetic order, the pressure changes by +0.20 and −0.19 GPa, which is a bulk modulus of 9.7 GPa. Each 1% of volume changes a by 0.14%, b by 0.63% and c by 0.24%, and the angles too.", "The integral of the spin density's size, which is 0.27 μB per atom, changes by +1.74% when squeezed and by −1.90% when stretched, so d ln m/d ln V is −0.91. The net moment changes by +0.079 and −0.090 μB per formula unit.", "Its elastic constants didn't settle whether the structure is mechanically stable, and these results are for it with its symmetry kept.", "The remaining notes are on the crystal's structure and ground state.", "The magnetic order is undecided, since no order with opposed spins was tried."]}, "run_times": {"this_property": ["r²SCAN+rVV10 relaxation in a fixed cell, 7 runs (11 atoms, 192 k-points, spin-polarised): from 68 s (1 step) to 2.9 min (5 steps) on 16 vCPUs (AMD EPYC), summing to 16 min."]}}